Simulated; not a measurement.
{"formula": "MnInZrF7", "space_group": "Cmcm", "property": "infrared spectrum", "method": {"name": "r²SCAN+U (U = 1.7 eV on Mn), from the harmonic vibrations at Γ and the Born charges, with those charges from Berry phases, and with the electronic permittivity in HSE06", "program": "dft", "known_error": "In our tests of r²SCAN on 200 measured infrared and Raman lines of 41 crystals, half of the frequencies were within 1.6% and nine in ten within 7%, soft ones worst, but no intensity was compared with a measurement; none of those tests was on a magnet."}, "notes": ["In our tests HSE06's electronic permittivity was 5% below the measured one in MnO, and 7 to 25% below PBEsol+U's in four oxides.", "By symmetry, the optical modes are 9Ag + 8B1g + 3B2g + 7B3g, seen in Raman spectra alone; 8B1u + 10B2u + 8B3u, seen in infrared spectra alone; and 4Au, seen in neither.", "Only a few kinds of bond are examined in naming a mode's motion, so it may also stretch others.", "The magnetic order has less symmetry than the atoms, and the modes are averaged over its domains, so any splitting that it causes is left out.", "The lines are at their harmonic, transverse frequencies, and a negative one is imaginary. Stability away from Γ wasn't calculated. Intensities are areas, averaged over directions and for a mole of the formula as it's written. A relative one has the largest as 100, and is null where symmetry forbids the line. Brackets give the direction of the field that is absorbed. Only the main shares of the kinetic energy are given.", "The remaining notes are on the crystal's structure and ground state.", "In our tests on five chlorides and bromides, the gap in r²SCAN with a U was up to 1.5 eV too narrow. We have tested no fluoride, whose gap may be several eV too narrow.", "r²SCAN+U can choose the wrong magnetic order, or give one to a crystal that really has none."], "caution": "The crystal's structure or ground state is in some doubt; see the notes after the results.", "values": {"infrared_active_lines": 26, "strongest_line_cm-1": null, "as_calculated_for_the_unstable_structure": {"strongest_line_cm-1": 485, "its_intensity_km_per_mol": 729, "total_intensity_km_per_mol": 3477, "highest_polar_longitudinal_frequency_cm-1": 590, "lines": [{"frequency_cm-1": -58, "symmetry": "B1u (∥ c)", "relative_intensity": 8, "raman_active": false, "kinetic_energy": "F 53%, In 42%"}, {"frequency_cm-1": -54, "symmetry": "B1u (∥ c)", "relative_intensity": 7, "raman_active": false, "kinetic_energy": "F 56%, In 39%"}, {"frequency_cm-1": -30, "symmetry": "Au", "relative_intensity": null, "raman_active": false, "kinetic_energy": "F 74%, In 26%"}, {"frequency_cm-1": 7, "symmetry": "B3g", "relative_intensity": null, "raman_active": true, "kinetic_energy": "F 99%"}, {"frequency_cm-1": 37, "symmetry": "Au", "relative_intensity": null, "raman_active": false, "kinetic_energy": "In 74%, F 26%"}, {"frequency_cm-1": 41, "symmetry": "B2g", "relative_intensity": null, "raman_active": true, "kinetic_energy": "F 100%"}, {"frequency_cm-1": 45, "symmetry": "B3u (∥ a)", "relative_intensity": 6, "raman_active": false, "kinetic_energy": "In 70%, F 19%"}, {"frequency_cm-1": 47, "symmetry": "B1u (∥ c)", "relative_intensity": 0, "raman_active": false, "kinetic_energy": "In 83%, F 17%"}, {"frequency_cm-1": 53, "symmetry": "B2u (∥ b)", "relative_intensity": 17, "raman_active": false, "kinetic_energy": "In 65%, F 29%"}, {"frequency_cm-1": 56, "symmetry": "B1g", "relative_intensity": null, "raman_active": true, "kinetic_energy": "F 40%, Zr 37%, Mn 23%"}, {"frequency_cm-1": 71, "symmetry": "Ag", "relative_intensity": null, "raman_active": true, "kinetic_energy": "F 46%, Zr 34%, Mn 20%"}, {"frequency_cm-1": 77, "symmetry": "B2u (∥ b)", "relative_intensity": 0, "raman_active": false, "kinetic_energy": "In 99%"}, {"frequency_cm-1": 80, "symmetry": "B1u (∥ c)", "relative_intensity": 0, "raman_active": false, "kinetic_energy": "F 95%"}, {"frequency_cm-1": 82, "symmetry": "B2g", "relative_intensity": null, "raman_active": true, "kinetic_energy": "F 100%"}, {"frequency_cm-1": 96, "symmetry": "B3g", "relative_intensity": null, "raman_active": true, "kinetic_energy": "F 65%, Zr 21%"}, {"frequency_cm-1": 106, "symmetry": "B3g", "relative_intensity": null, "raman_active": true, "kinetic_energy": "F 55%, Zr 27%, Mn 18%"}, {"frequency_cm-1": 119, "symmetry": "Au", "relative_intensity": null, "raman_active": false, "kinetic_energy": "F 100%"}, {"frequency_cm-1": 123, "symmetry": "B3u (∥ a)", "relative_intensity": 7, "raman_active": false, "kinetic_energy": "F 87%"}, {"frequency_cm-1": 123, "symmetry": "B1g", "relative_intensity": null, "raman_active": true, "kinetic_energy": "F 87%"}, {"frequency_cm-1": 135, "symmetry": "Ag", "relative_intensity": null, "raman_active": true, "kinetic_energy": "F 88%"}, {"frequency_cm-1": 139, "symmetry": "B3u (∥ a)", "relative_intensity": 7, "raman_active": false, "kinetic_energy": "F 91%"}, {"frequency_cm-1": 149, "symmetry": "B1g", "relative_intensity": null, "raman_active": true, "kinetic_energy": "F 98%"}, {"frequency_cm-1": 155, "symmetry": "B2u (∥ b)", "relative_intensity": 6, "raman_active": false, "kinetic_energy": "F 77%"}, {"frequency_cm-1": 180, "symmetry": "B3g", "relative_intensity": null, "raman_active": true, "kinetic_energy": "F 70%, Mn 28%"}, {"frequency_cm-1": 185, "symmetry": "B1u (∥ c)", "relative_intensity": 15, "raman_active": false, "kinetic_energy": "F 83%"}, {"frequency_cm-1": 186, "symmetry": "Au", "relative_intensity": null, "raman_active": false, "kinetic_energy": "F 100%"}, {"frequency_cm-1": 190, "symmetry": "B1u (∥ c)", "relative_intensity": 33, "raman_active": false, "kinetic_energy": "F 69%, Mn 25%"}, {"frequency_cm-1": 202, "symmetry": "B2u (∥ b)", "relative_intensity": 10, "raman_active": false, "kinetic_energy": "Mn 68%, Zr 17%", "motion": "stretches Mn–F"}, {"frequency_cm-1": 204, "symmetry": "B3g", "relative_intensity": null, "raman_active": true, "kinetic_energy": "F 95%"}, {"frequency_cm-1": 210, "symmetry": "Ag", "relative_intensity": null, "raman_active": true, "kinetic_energy": "Mn 67%, F 20%", "motion": "stretches Mn–F"}, {"frequency_cm-1": 228, "symmetry": "B2g", "relative_intensity": null, "raman_active": true, "kinetic_energy": "F 100%"}, {"frequency_cm-1": 244, "symmetry": "B3u (∥ a)", "relative_intensity": 23, "raman_active": false, "kinetic_energy": "Mn 63%, F 27%", "motion": "stretches Mn–F"}, {"frequency_cm-1": 253, "symmetry": "B1g", "relative_intensity": null, "raman_active": true, "kinetic_energy": "Mn 60%, F 35%", "motion": "stretches Mn–F"}, {"frequency_cm-1": 268, "symmetry": "B1u (∥ c)", "relative_intensity": 0, "raman_active": false, "kinetic_energy": "Mn 46%, Zr 40%", "motion": "stretches Mn–F"}, {"frequency_cm-1": 286, "symmetry": "B3u (∥ a)", "relative_intensity": 31, "raman_active": false, "kinetic_energy": "F 72%, Zr 28%"}, {"frequency_cm-1": 294, "symmetry": "B1g", "relative_intensity": null, "raman_active": true, "kinetic_energy": "F 73%, Zr 27%"}, {"frequency_cm-1": 297, "symmetry": "B2u (∥ b)", "relative_intensity": 36, "raman_active": false, "kinetic_energy": "F 69%, Zr 29%", "motion": "stretches Mn–F"}, {"frequency_cm-1": 302, "symmetry": "Ag", "relative_intensity": null, "raman_active": true, "kinetic_energy": "F 72%, Zr 28%"}, {"frequency_cm-1": 321, "symmetry": "B3g", "relative_intensity": null, "raman_active": true, "kinetic_energy": "F 43%, Mn 36%, Zr 21%", "motion": "stretches Mn–F"}, {"frequency_cm-1": 328, "symmetry": "B3u (∥ a)", "relative_intensity": 2, "raman_active": false, "kinetic_energy": "F 97%", "motion": "stretches Zr–F"}, {"frequency_cm-1": 334, "symmetry": "B1g", "relative_intensity": null, "raman_active": true, "kinetic_energy": "F 98%", "motion": "stretches Zr–F"}, {"frequency_cm-1": 365, "symmetry": "B3u (∥ a)", "relative_intensity": 32, "raman_active": false, "kinetic_energy": "F 92%", "motion": "stretches Mn–F"}, {"frequency_cm-1": 366, "symmetry": "B1g", "relative_intensity": null, "raman_active": true, "kinetic_energy": "F 91%", "motion": "stretches Mn–F"}, {"frequency_cm-1": 368, "symmetry": "B2u (∥ b)", "relative_intensity": 2, "raman_active": false, "kinetic_energy": "F 99%"}, {"frequency_cm-1": 374, "symmetry": "Ag", "relative_intensity": null, "raman_active": true, "kinetic_energy": "F 100%"}, {"frequency_cm-1": 407, "symmetry": "Ag", "relative_intensity": null, "raman_active": true, "kinetic_energy": "F 83%, Zr 17%", "motion": "stretches Zr–F"}, {"frequency_cm-1": 411, "symmetry": "B2u (∥ b)", "relative_intensity": 72, "raman_active": false, "kinetic_energy": "F 79%, Zr 21%", "motion": "stretches Zr–F"}, {"frequency_cm-1": 418, "symmetry": "B3u (∥ a)", "relative_intensity": 45, "raman_active": false, "kinetic_energy": "F 81%, Zr 18%", "motion": "stretches Zr–F"}, {"frequency_cm-1": 420, "symmetry": "B1g", "relative_intensity": null, "raman_active": true, "kinetic_energy": "F 79%, Zr 19%", "motion": "stretches Zr–F"}, {"frequency_cm-1": 429, "symmetry": "B2u (∥ b)", "relative_intensity": 0, "raman_active": false, "kinetic_energy": "F 100%", "motion": "stretches Zr–F"}, {"frequency_cm-1": 458, "symmetry": "Ag", "relative_intensity": null, "raman_active": true, "kinetic_energy": "F 97%", "motion": "stretches Zr–F and Mn–F"}, {"frequency_cm-1": 469, "symmetry": "Ag", "relative_intensity": null, "raman_active": true, "kinetic_energy": "F 96%", "motion": "stretches Zr–F and Mn–F"}, {"frequency_cm-1": 485, "symmetry": "B1u (∥ c)", "relative_intensity": 100, "raman_active": false, "kinetic_energy": "F 80%, Zr 20%", "motion": "stretches Zr–F"}, {"frequency_cm-1": 498, "symmetry": "B3g", "relative_intensity": null, "raman_active": true, "kinetic_energy": "F 74%, Zr 26%", "motion": "stretches Zr–F"}, {"frequency_cm-1": 534, "symmetry": "B2u (∥ b)", "relative_intensity": 15, "raman_active": false, "kinetic_energy": "F 98%", "motion": "stretches Zr–F and Mn–F"}, {"frequency_cm-1": 576, "symmetry": "B2u (∥ b)", "relative_intensity": 0, "raman_active": false, "kinetic_energy": "F 100%", "motion": "stretches Zr–F and Mn–F"}, {"frequency_cm-1": 585, "symmetry": "Ag", "relative_intensity": null, "raman_active": true, "kinetic_energy": "F 100%", "motion": "stretches Zr–F and Mn–F"}]}}, "structure": {"cell": {"a": 6.68, "b": 10.944, "c": 8.29}, "sites": [["Mn", "4c", 0, 0.3082, 0.25], ["In", "4a", 0, 0, 0], ["Zr", "4c", 0, 0.6904, 0.25], ["F", "4c", 0, 0.5042, 0.25], ["F", "8f", 0, 0.3003, 0.506], ["F", "8g", 0.1825, 0.848, 0.25], ["F", "8g", 0.1975, 0.141, 0.25]], "relaxed_in": "r²SCAN+U (U = 1.7 eV on Mn)", "starting_structure": "a calculated one from the Open Quantum Materials Database"}, "ground_state": {"method": "r²SCAN+U", "program": "dft", "energy_above_hull_meV_per_atom": 12, "magnetic_order": "antiferromagnetic", "kind_of_order_is_decided_in_this_method": false}, "notes_on_the_results": {"notes": ["No line or strength counts as a value, since the structure is unstable.", "The Born charges, as means over directions and each element's atoms, are 2.63 for Mn, 1.83 for In, 4.84 for Zr and −1.33 for F. A line's dipole needn't follow from the mean Born charges, since their principal values run from 1.25 to 2.39 for In and from −2.35 to −0.66 for F.", "An imaginary frequency means that in r²SCAN+U the crystal would distort along that vibration. Moving the atoms along the vibration at 58i cm⁻¹ would lower the space group to Cmc2_1.", "The remaining notes are on the crystal's structure and ground state.", "The magnetic order is undecided, since the lowest states are too close to rank with confidence."]}, "run_times": {"this_property": ["r²SCAN+U finite-difference Γ-point phonons with their ground state (40 atoms, 24 k-points, spin-polarised): 62 min on 16 vCPUs (Intel Xeon).", "r²SCAN+U single point with Berry-phase polarisation, 61 runs (40 atoms, 36 k-points, spin-polarised): 35 s to 2.4 min each on 16 vCPUs, summing to 72 min.", "HSE06 single point (40 atoms, 6 k-points, spin-polarised): 24 s on 16 vCPUs (AMD EPYC).", "HSE06 DFPT permittivity and Born charges with their ground state (40 atoms, 6 k-points, further k-points of its own for the field's response, spin-polarised): 18 min on 32 vCPUs (Intel Xeon).", "Together these used 45 vCPU-hours."]}}